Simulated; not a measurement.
{"formula": "ScMgPtGa", "space_group": "F-43m", "property": "optical response and colour of a metal", "method": {"name": "r²SCAN", "program": "dft", "known_error": "In our tests on 21 metals, its reflectance near 633 nm missed the measured one by 4 percentage points in the median, but by 19 to 28 in copper, TiN and AuAl₂, and in an earlier test by 38 in VN."}, "notes": ["The spectrum is that of independent particles, without local fields or spin–orbit coupling. The free electrons' damping isn't calculated, but taken as 0.1 eV. The transitions between bands are smeared by 0.1 eV, and their lifetimes, which would smooth peaks and dips, are left out.", "A reflectance is a flat surface's at normal incidence, and the colour is that of its mirror reflection in daylight. They and ε are means over polarisations. The film is free-standing and has that mean ε, and the sunlight is AM1.5G. The sphere is far smaller than the wavelength, and a value for a range is a mean over photon energy. The dip is the lowest clear local minimum from 390 to 750 nm, and its place is only rough.", "The lowest plasmon is taken as the first energy at which ε₁ rises through zero with an ε₂ under 2, or under 5 if that zero is sharp. The strongest peak of energy loss can lie far higher. Over 8 eV ε₁ often grazes zero, so the plasmon can be many eV wide, and another zero could have counted. Its energy hasn't been tested against measurement."], "structure": {"cell": {"a": 6.505}, "sites": [["Sc", "4a", 0, 0, 0], ["Mg", "4b", 0.5, 0.5, 0.5], ["Pt", "4c", 0.25, 0.25, 0.25], ["Ga", "4d", 0.75, 0.75, 0.75]], "relaxed_in": "r²SCAN", "starting_structure": "a calculated one from the Alexandria database"}, "values": {"unscreened_plasma_energy_of_free_electrons_eV": 6.03, "lowest_plasmon_eV": 13.1, "interband_onset_eV": null, "reflectance_percent": {"450 nm": 35, "550 nm": 41, "633 nm": 52, "650 nm": 55}, "permittivity_at_633_nm": {"ε1": -4.0, "ε2": 8.3}, "dip_in_reflectance": {"wavelength_nm": 450, "reflectance_percent": 35}, "interband_ε2": {"0.5 eV": 43, "0.75 eV": 63, "1 eV": 38, "1.25 eV": 16, "1.5 eV": 9.5, "2 eV": 8.0, "3 eV": 13, "5 eV": 8.5}, "plasmonic_quality_−ε1/ε2_at_633_nm": 0.48, "colour_CIELAB": {"L*": 71, "a*": 8, "b*": 7, "C*": 10}, "sunlight_absorbed_by_an_opaque_piece_percent": 36, "daylight_through_a_10_nm_film_percent": 45, "absorption_of_a_small_sphere_in_water_um2_per_um3": {"400 to 700 nm": 22, "700 to 1350 nm": 4.9}, "mean_interband_ε2_from_800_to_2500_nm": 37}, "ground_state": {"method": "r²SCAN", "program": "dft", "energy_above_hull_meV_per_atom": 84, "magnetic_order": "none"}, "notes_on_the_results": {"notes": ["The mean ε₁ first rises through zero at 2.32 eV, but with an ε₂ of 8.3 that is too damped to count as a plasmon. The lowest zero that is sharp, or has little loss, is the plasmon at 13.10 eV.", "Up to 8 eV, the mean ε₂ of the transitions between bands has local peaks of 69 at 0.7 eV, 14 at 3.5 eV and 13 at 5.3 eV. It is already over 1 at 0.3 eV, the lowest energy that is looked at, so no onset is given. A clear window, in which it stays under 1 just above the plasmon, is looked for only where the plasmon lies under 5 eV.", "Between 0.5 and 5 eV, a small sphere of it in water absorbs with its most prominent peak at 4.68 eV, where its cross-section for each volume is 60 μm² per μm³ and ε is −1.3 + 7.7i. The sphere's plasmon needs ε₁ near −3.5 and a small ε₂."]}, "run_times": {"this_property": ["r²SCAN single point with independent-particle optics (4 atoms, 1,024 k-points, 59 bands, k·p interpolation between the k-points): 25 s on 4 vCPUs (AMD EPYC)."]}}